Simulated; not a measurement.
{"material": "amorphous SiO₂/largely crystalline HfO₂ with an oxide layer of 50% Li and 50% Sn, at 3.6×10¹⁴ cations/cm²", "family": "thinner and thicker dipole layers between amorphous silica and largely crystalline hafnia", "design": {"dopant": "Sn", "codopant": "Li", "share": 50, "cations": 4}, "added_cations_1e14_per_cm2": {"Li": 1.81, "Sn": 1.81}, "method": "Learned potentials made this structure. NEP89 quenched the two films, and PET-MAD relaxed them, and then, with every mass set to 25 u, melted the middle of the stack at 5000 K, held it at 3200 K for 4.5 ps, cooled it to 1400 K in 9 ps and then to 100 K, and relaxed it. r²SCAN at 500 eV (PAW, Γ point, dipole correction) then relaxed it for up to 12 steps, towards 0.12 eV/Å. Atoms tagged 0 stayed where the potentials put them, and those tagged 2 moved as one body. The undoped stacks' and crystalline oxides' values were calculated beforehand in the DFT code, with the same PAW files. A threshold shift is the vacuum step of a blank, which is the same stack with a layer of HfO₂, less this stack's. The blank's layer has as many cations as this one. What HSE06 adds to the blank is taken from a blank with eight. No cell was tested for whether bonds still join the silica to the hafnia.", "check_against_measurements": "At this dose the method failed its check. With La, Al and Y, mean shifts from the blank were 0.165 V off, where predicting no shift gives 0.166, though the three came out in the measured order. From the stack with no layer, which wasn't the check's zero, they were 0.05 V off. The measured values were interpolated or scaled from other doses, and the other elements and quantities are unchecked at this one. No measured shift was compared for Li. No measured shift was compared for Sn.", "limits": "There is no silicon channel, gate metal or fixed charge, and the layer was put at the interface by hand. The potentials have no explicit long-range electrostatics. PET-MAD's energies favour large dipoles more than r²SCAN's do, so it probably exaggerates differences between layers. The slab's free faces can set its gap. The melt's height is fixed by an assumed volume for each oxide, which the added thickness mostly repeats.", "note": "This is one small glass. Its step scatters from glass to glass by 0.6 to 1.2 V, depending on the layer, so only the mean of many is a prediction. A state's shares are as the DFT code divides it among the atoms, and another division would give other shares.", "zero_of_the_shifts": "The blank only adds HfO₂ to HfO₂, which should shift nothing, yet its vacuum step lies 0.21 ± 0.05 V from that of the stack with no layer, for an unknown cause. So the zero of these shifts is unsure by about that much, and those from the blank were mostly more negative than the measured ones.", "threshold_shift_of_all_cells_V": {"mean": -0.306, "standard_error": 0.077, "cells": 124, "mean_from_the_stack_with_no_layer": -0.094}, "r2SCAN": {"vacuum_step_hafnia_less_silica_eV": -0.14, "slab_gap_eV": 2.8, "highest_filled_state_shares": {"Si": 0.0, "O": 0.95, "Hf": 0.05, "Sn": 0.0, "Li": 0.0}, "lowest_empty_state_shares": {"Si": 0.03, "O": 0.56, "Hf": 0.09, "Sn": 0.32, "Li": 0.0}, "threshold_shift_V": -1.438, "largest_force_left_eV_per_angstrom": 0.065, "dopants": {"Li": {"effective_coordination_number": 2.95, "oxygen_bond_angstrom": 1.897, "share_of_its_oxygens_on_Si": 0.86, "share_of_its_oxygens_on_Hf": 0.43}, "Sn": {"effective_coordination_number": 4.4, "oxygen_bond_angstrom": 1.984, "share_of_its_oxygens_on_Si": 0.5, "share_of_its_oxygens_on_Hf": 0.75}}, "Si_O_Si_bridges": 39, "oxygens_on_one_Si": 20, "O_O_bonds": 0}, "structure_from_the_learned_potentials": {"cell_angstrom": [10.5, 10.5, 28.0], "elements": "Si O O O O Si O Si O O O O O O O O Si O O O O Si Si O Si Si Si Si O O O O O O O O O Si O O O Si Si O O O Si O Si Si Si Si O O Si O O O O O O O Si Si O O Si Si O Si O O O O O O O Hf O O O O O O Hf Hf Hf Hf Hf Hf Hf O O Hf Hf Hf Hf Hf Hf Hf Hf Hf Hf O O O O O Hf O O O Hf O O Hf O O O O O O O O O O O O O Hf O O Hf O O O O O Hf O O O O O O Sn O Sn O Li O O Li", "tags": "000001100110010111111111100010001000000110111110011101001001010011111110221112121112121112222121111112212212211121221112221222122211222211122112111111111", "positions_angstrom": [[9.438, 1.567, 7.616], [3.667, 6.087, 7.776], [10.252, 8.343, 5.996], [7.912, 2.169, 7.769], [0.241, 3.894, 8.898], [8.859, 7.613, 17.247], [7.581, 2.867, 17.26], [0.986, 3.529, 7.524], [6.335, 0.138, 7.531], [6.438, 4.93, 11.222], [7.448, 10.456, 10.905], [3.45, 8.221, 9.299], [4.907, 9.695, 5.639], [1.335, 1.979, 11.129], [9.073, 8.654, 8.495], [10.295, 3.339, 12.768], [0.265, 4.198, 18.666], [5.042, 0.719, 11.768], [8.102, 4.544, 13.148], [3.608, 9.412, 13.461], [2.312, 3.742, 12.847], [6.146, 6.518, 10.967], [9.465, 4.104, 13.945], [0.713, 5.604, 17.972], [10.106, 4.904, 9.976], [6.342, 1.71, 7.886], [2.511, 9.424, 8.709], [1.383, 8.343, 6.199], [8.636, 6.141, 17.808], [2.467, 2.821, 7.647], [5.47, 8.047, 7.579], [5.261, 2.635, 7.07], [10.24, 5.388, 14.561], [9.355, 0.16, 6.836], [1.267, 4.969, 6.85], [10.402, 2.577, 6.76], [9.43, 6.233, 9.236], [3.481, 10.419, 6.051], [10.253, 1.352, 9.01], [1.69, 10.241, 9.836], [5.13, 6.296, 9.726], [2.72, 5.62, 6.529], [4.65, 0.219, 13.288], [8.835, 4.112, 10.607], [5.962, 1.791, 9.495], [5.554, 7.252, 12.253], [1.173, 2.53, 12.654], [7.583, 8.795, 6.251], [6.082, 9.27, 6.716], [6.385, 1.206, 10.979], [2.292, 5.04, 11.569], [8.8, 7.63, 9.712], [2.229, 6.995, 5.766], [10.013, 0.276, 11.466], [9.071, 9.065, 6.907], [2.196, 9.582, 5.481], [8.485, 9.589, 13.258], [1.453, 8.596, 7.805], [3.56, 4.339, 5.863], [7.281, 7.349, 10.183], [3.37, 10.364, 7.691], [9.332, 8.399, 11.033], [4.518, 7.212, 8.588], [3.714, 2.834, 6.55], [7.085, 2.458, 11.752], [0.088, 3.184, 17.214], [8.724, 9.772, 11.672], [7.666, 3.975, 11.707], [0.721, 5.303, 11.083], [0.56, 0.82, 10.315], [1.173, 1.344, 13.75], [3.457, 1.497, 5.62], [0.277, 9.835, 20.493], [3.781, 2.062, 20.701], [4.349, 5.358, 14.31], [1.883, 0.658, 18.744], [0.671, 0.633, 16.418], [7.28, 0.589, 22.082], [5.629, 3.471, 18.856], [7.276, 9.835, 20.495], [3.711, 1.343, 14.027], [2.581, 3.765, 16.058], [3.096, 9.606, 16.43], [5.528, 6.996, 22.513], [7.399, 4.614, 18.39], [3.779, 0.588, 22.08], [9.157, 1.834, 16.573], [7.513, 10.058, 18.363], [7.267, 9.188, 14.934], [2.028, 8.426, 20.977], [9.029, 3.18, 20.997], [9.026, 4.554, 22.466], [2.029, 1.739, 22.517], [5.347, 7.311, 17.09], [5.528, 8.426, 20.977], [0.427, 9.724, 18.322], [2.189, 10.313, 14.809], [5.578, 2.32, 17.285], [4.068, 7.168, 13.6], [3.846, 3.494, 14.519], [3.667, 10.065, 18.329], [7.277, 5.846, 22.092], [3.778, 5.846, 22.091], [5.258, 8.584, 18.714], [9.027, 6.995, 22.512], [5.527, 9.8, 22.444], [0.734, 9.124, 14.172], [2.026, 4.554, 22.466], [5.529, 3.178, 20.998], [5.535, 7.94, 15.143], [5.431, 2.981, 15.436], [1.747, 3.421, 18.916], [0.278, 5.845, 22.09], [3.606, 6.594, 17.465], [3.776, 4.586, 20.512], [0.279, 0.589, 22.08], [7.924, 0.171, 16.152], [7.326, 8.411, 17.102], [10.44, 8.151, 16.886], [0.277, 4.587, 20.511], [5.528, 4.554, 22.466], [7.278, 4.588, 20.511], [2.755, 6.396, 12.331], [0.278, 2.064, 20.702], [9.031, 9.798, 22.445], [2.027, 6.995, 22.511], [6.004, 10.426, 14.057], [3.778, 7.31, 20.695], [0.277, 7.309, 20.694], [9.028, 8.425, 20.977], [9.212, 0.632, 18.377], [5.779, 0.504, 18.158], [2.03, 3.178, 20.997], [9.029, 1.738, 22.519], [7.278, 7.309, 20.694], [7.28, 2.064, 20.703], [8.674, 7.602, 15.369], [9.206, 3.776, 19.012], [1.831, 2.102, 17.381], [5.531, 1.738, 22.519], [2.029, 9.801, 22.446], [2.073, 8.695, 18.849], [9.061, 8.57, 18.787], [3.773, 9.834, 20.492], [3.714, 1.521, 17.208], [2.17, 5.65, 16.689], [2.029, 6.835, 15.1], [0.108, 7.37, 14.879], [6.166, 5.607, 17.239], [4.807, 4.299, 9.901], [3.188, 4.419, 10.47], [9.125, 2.883, 14.932], [10.18, 0.119, 13.548]]}, "structure_after_r2SCAN": {"cell_angstrom": [10.5, 10.5, 28.0], "elements": "Si O O O O Si O Si O O O O O O O O Si O O O O Si Si O Si Si Si Si O O O O O O O O O Si O O O Si Si O O O Si O Si Si Si Si O O Si O O O O O O O Si Si O O Si Si O Si O O O O O O O Hf O O O O O O Hf Hf Hf Hf Hf Hf Hf O O Hf Hf Hf Hf Hf Hf Hf Hf Hf Hf O O O O O Hf O O O Hf O O Hf O O O O O O O O O O O O O Hf O O Hf O O O O O Hf O O O O O O Sn O Sn O Li O O Li", "tags": "000001100110010111111111100010001000000110111110011101001001010011111110221112121112121112222121111112212212211121221112221222122211222211122112111111111", "positions_angstrom": [[9.438, 1.567, 7.616], [3.667, 6.087, 7.776], [10.252, 8.343, 5.996], [7.912, 2.169, 7.769], [0.241, 3.894, 8.898], [9.131, 7.716, 17.112], [7.851, 2.968, 17.097], [0.986, 3.529, 7.524], [6.335, 0.138, 7.531], [6.477, 4.981, 11.26], [7.599, 10.528, 10.84], [3.45, 8.221, 9.299], [4.907, 9.695, 5.639], [1.46, 2.06, 11.01], [9.073, 8.654, 8.495], [10.438, 3.414, 12.626], [0.548, 4.316, 18.516], [5.178, 0.7, 11.712], [8.25, 4.623, 13.098], [3.796, 9.47, 13.408], [2.45, 3.83, 12.727], [6.197, 6.565, 10.956], [9.661, 4.208, 13.82], [0.958, 5.723, 17.803], [10.137, 4.927, 9.966], [6.342, 1.71, 7.886], [2.511, 9.424, 8.709], [1.383, 8.343, 6.199], [8.916, 6.248, 17.685], [2.467, 2.821, 7.647], [5.47, 8.047, 7.579], [5.261, 2.635, 7.07], [10.48, 5.499, 14.357], [9.355, 0.16, 6.836], [1.267, 4.969, 6.85], [10.402, 2.577, 6.76], [9.43, 6.233, 9.236], [3.481, 10.419, 6.051], [10.253, 1.352, 9.01], [1.724, 10.259, 9.827], [5.246, 6.319, 9.669], [2.72, 5.62, 6.529], [4.828, 0.261, 13.253], [8.861, 4.129, 10.571], [6.01, 1.816, 9.492], [5.574, 7.355, 12.178], [1.323, 2.615, 12.539], [7.583, 8.795, 6.251], [6.082, 9.27, 6.716], [6.502, 1.243, 10.952], [2.355, 5.151, 11.5], [8.861, 7.648, 9.724], [2.229, 6.995, 5.766], [10.136, 0.352, 11.455], [9.071, 9.065, 6.907], [2.196, 9.582, 5.481], [8.652, 9.638, 13.19], [1.453, 8.596, 7.805], [3.56, 4.339, 5.863], [7.366, 7.407, 10.255], [3.37, 10.364, 7.691], [9.477, 8.454, 10.987], [4.518, 7.212, 8.588], [3.714, 2.834, 6.55], [7.143, 2.509, 11.754], [0.382, 3.277, 17.066], [8.864, 9.83, 11.611], [7.724, 4.027, 11.701], [0.768, 5.383, 11.029], [0.642, 0.884, 10.278], [1.346, 1.433, 13.627], [3.457, 1.497, 5.62], [0.573, 9.957, 20.33], [4.077, 2.183, 20.538], [4.546, 5.433, 14.153], [2.175, 0.776, 18.613], [0.956, 0.728, 16.283], [7.576, 0.711, 21.919], [5.907, 3.581, 18.683], [7.572, 9.957, 20.332], [3.889, 1.409, 13.948], [2.855, 3.873, 15.936], [3.334, 9.691, 16.309], [5.824, 7.118, 22.35], [7.688, 4.708, 18.235], [4.075, 0.709, 21.917], [9.436, 1.933, 16.455], [7.797, 10.177, 18.218], [7.47, 9.263, 14.852], [2.324, 8.548, 20.814], [9.325, 3.301, 20.834], [9.323, 4.675, 22.303], [2.326, 1.861, 22.354], [5.629, 7.392, 16.971], [5.825, 8.548, 20.814], [0.73, 9.831, 18.175], [2.37, 10.419, 14.736], [5.856, 2.434, 17.115], [4.134, 7.249, 13.561], [4.064, 3.573, 14.372], [3.969, 10.187, 18.178], [7.574, 5.967, 21.929], [4.074, 5.968, 21.928], [5.545, 8.702, 18.561], [9.324, 7.117, 22.349], [5.823, 9.922, 22.281], [0.964, 9.196, 14.03], [2.322, 4.675, 22.303], [5.826, 3.3, 20.835], [5.746, 8.017, 15.041], [5.659, 3.089, 15.263], [2.048, 3.57, 18.753], [0.574, 5.967, 21.927], [3.888, 6.671, 17.342], [4.072, 4.708, 20.349], [0.575, 0.711, 21.917], [8.197, 0.268, 16.025], [7.593, 8.509, 16.977], [10.712, 8.241, 16.725], [0.573, 4.709, 20.348], [5.824, 4.676, 22.303], [7.575, 4.71, 20.348], [2.799, 6.5, 12.278], [0.575, 2.186, 20.539], [9.327, 9.92, 22.282], [2.323, 7.117, 22.348], [6.195, 10.53, 14.024], [4.075, 7.431, 20.532], [0.573, 7.431, 20.531], [9.325, 8.546, 20.814], [9.494, 0.751, 18.244], [6.067, 0.631, 18.002], [2.326, 3.3, 20.834], [9.325, 1.86, 22.356], [7.574, 7.43, 20.531], [7.576, 2.185, 20.54], [8.915, 7.678, 15.245], [9.496, 3.869, 18.846], [2.128, 2.214, 17.264], [5.827, 1.86, 22.356], [2.326, 9.922, 22.283], [2.357, 8.805, 18.69], [9.352, 8.69, 18.619], [4.07, 9.956, 20.329], [3.996, 1.612, 17.041], [2.449, 5.744, 16.579], [2.277, 6.937, 15.0], [0.342, 7.459, 14.75], [6.467, 5.702, 17.078], [4.881, 4.364, 9.905], [3.231, 4.583, 10.353], [9.379, 3.001, 14.829], [10.381, 0.173, 13.44]]}, "run_times": ["melt and quench of 2 cells with the learned potential PET-MAD, 64 runs (153 atoms): 2,410 to 6,810 s each on 4 vCPUs (AMD EPYC, Intel Xeon).", "r²SCAN relaxation, 128 runs (153 atoms): 100 to 807 s each on 16 vCPUs (AMD EPYC, Intel Xeon).", "HSE06 single point, 4 runs (153 atoms): 536 to 932 s each on 16 vCPUs (AMD EPYC, Intel Xeon)."]}